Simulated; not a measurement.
{"formula": "Ca2IrCu3Sn4", "space_group": "P-4m2", "property": "Mössbauer parameters", "of": {"nucleus": "193Ir"}, "method": {"name": "r²SCAN", "program": "dft", "known_error": "These runs use's own PAW data, which differ from the ground state's."}, "notes": ["Spin–orbit coupling is left out, which can move the gradients at and beside Ir and Sn. In our tests it moved some heavy elements' by next to nothing, and Bi's in Bi₂Se₃ by over half."], "values": {"sites": {"Ir": {"isomer_shift_mm_per_s": -0.21, "quadrupole_splitting_mm_per_s": -0.97, "Vzz_1e21_V_per_m2": -6.3, "asymmetry": 0, "Vzz_axis": "along c"}}}, "structure": {"cell": {"a": 4.438, "c": 10.749}, "sites": [["Ca", "2g", 0, 0.5, 0.2407], ["Ir", "1a", 0, 0, 0], ["Cu", "1b", 0.5, 0.5, 0], ["Cu", "2g", 0, 0.5, 0.6356], ["Sn", "1c", 0.5, 0.5, 0.5], ["Sn", "1d", 0, 0, 0.5], ["Sn", "2g", 0, 0.5, 0.8708]], "relaxed_in": "r²SCAN", "starting_structure": "a calculated one from the Alexandria database"}, "ground_state": {"method": "r²SCAN", "program": "dft", "energy_above_hull_meV_per_atom": 88, "magnetic_order": "none"}, "notes_on_the_results": {"notes": ["The parameters are for atoms at rest. Velocities are for the γ ray of 73 keV. The splitting has the sign of eQVzz, for the ground level's tabulated quadrupole moment Q of +751 mb (Stone, IAEA, INDC(NDS)-0833, 2021).", "By Löwdin's projections in the DFT code, Ir's d orbitals hold 8.26 electrons, and dxy + dx²−y² − (dxz + dyz)/2 − dz² is −0.11, with z along the axis of Vzz. These counts move charge from anions to cations, so they compare only between sites with like neighbours, and to about 0.03 electron. A positive imbalance makes Vzz more positive, but uneven p orbitals, which aren't counted, often outweigh it.", "The isomer shift is against Ir metal, from the density at the nucleus by a straight line that is fitted to the measured shifts of 7 sites. So few sites make the known error itself unsure, and five of them are complex ions, which we calculated in salts of our own choice."]}, "run_times": {"this_property": ["r²SCAN single point with electric field gradients (10 atoms, 1,960 k-points): 4.8 min on 4 vCPUs (Intel Xeon).", "r²SCAN single point with electric field gradients on a coarser k-mesh as a check (10 atoms, 864 k-points): 66 s on 4 vCPUs (Intel Xeon).", "r²SCAN single point (10 atoms, 384 k-points): 56 s on 4 vCPUs (Intel Xeon).", "Together these used 27 vCPU-minutes."]}}